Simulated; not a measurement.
{"formula": "V6O5F19", "space_group": "P1", "property": "effective masses", "method": {"name": "r²SCAN+U+rVV10 without spin–orbit coupling or phonons, as the bare bands' conductivity masses, averaged over each edge's carriers at 300 K", "program": "The DFT code and BoltzTraP2 26.3.1"}, "notes": ["A carrier's mass is the harmonic mean over directions.", "The distance to the next band is the least at one k-point, among the states within 0.1 eV of the edge.", "The moments are held in their order, which a real crystal may have lost at 300 K. Another order, even of nearly the same energy, can halve or double a heavy mass.", "Values are capped at 50 mₑ. A heavier mass is only rough, and the interpolation's noise can make it far too light.", "These masses can depend strongly on the U, and with the same U two codes differed by a quarter in one of our tests. Real carriers in such a crystal may hop as small polarons, which are left out.", "The remaining notes are on the crystal's structure and ground state.", "In our tests on five chlorides and bromides, the gap in r²SCAN with a U was up to 1.5 eV too narrow. We have tested no fluoride, whose gap may be several eV too narrow.", "r²SCAN+U+rVV10 can choose the wrong magnetic order, or give one to a crystal that really has none.", "A U can give moments to a compound with one d electron that really has none, as it does the metal SrVO₃, and VO₂, whose ions really pair."], "caution": "Some of these results are doubtful; see the notes after them.", "values": {"electron_mass_mₑ": 9.5, "electron_masses_by_direction_mₑ": {"along [1−10]": 3.2, "along [110]": "over 50", "normal to the ab plane": "over 50"}, "electron_mass_within_layers_mₑ": 6.3, "electron_density_of_states_mass_mₑ": 11, "effective_density_of_conduction_states_at_300_K_per_cm3": 8.9e+20, "distance_to_the_next_conduction_band_of_its_spin_eV": 0.03, "hole_mass_mₑ": 14, "hole_masses_by_direction_mₑ": {"along [110]": 7.0, "along [1−10]": 14, "normal to the ab plane": "over 50"}, "hole_mass_within_layers_mₑ": 9.3, "hole_density_of_states_mass_mₑ": 7.6, "effective_density_of_valence_states_at_300_K_per_cm3": 5.3e+20, "distance_to_the_next_valence_band_of_its_spin_eV": 1.48}, "structure": {"cell": {"a": 5.476, "b": 5.475, "c": 12.203, "alpha": 77.06, "beta": 89.72, "gamma": 88.84}, "sites": [["V", "1a", 0, 0, 0], ["V", "1a", 0.0226, 0.6409, 0.6669], ["V", "1a", 0.4746, 0.9089, 0.3331], ["V", "1a", 0.5258, 0.5257, 1.0001], ["V", "1a", 0.5736, 0.1447, 0.6666], ["V", "1a", 0.9718, 0.3576, 0.3334], ["O", "1a", 0.2637, 0.116, 0.3329], ["O", "1a", 0.7813, 0.9347, 0.6657], ["O", "1a", 0.7646, 0.1562, 0.334], ["O", "1a", 0.8211, 0.4341, 0.667], ["O", "1a", 0.7952, 0.7983, -0.0009], ["F", "1a", 0.0487, 0.656, 0.8072], ["F", "1a", 0.0524, -0.0194, 0.1419], ["F", "1a", 0.0577, 0.3152, 0.4735], ["F", "1a", 0.2978, 0.2947, 1.0012], ["F", "1a", 0.3039, -0.023, 0.6664], ["F", "1a", 0.3079, 0.6389, 0.3326], ["F", "1a", 0.3012, 0.4715, 0.6677], ["F", "1a", 0.2781, 0.7881, 0.9998], ["F", "1a", 0.555, 0.1564, 0.8077], ["F", "1a", 0.5544, 0.4891, 0.1441], ["F", "1a", 0.5567, 0.8199, 0.4741], ["F", "1a", 0.5536, 0.3012, 0.5262], ["F", "1a", 0.5521, 0.6288, 0.8559], ["F", "1a", 0.5598, 0.9613, 0.1924], ["F", "1a", 0.7897, 0.282, 0.0005], ["F", "1a", 0.8032, 0.6366, 0.3338], ["F", "1a", 1.0515, 0.7929, 0.5263], ["F", "1a", 1.0546, 0.1265, 0.8586], ["F", "1a", 1.0544, 0.4546, 0.1927]], "relaxed_in": "r²SCAN+U+rVV10 (U = 1 eV on V)", "starting_structure": "a calculated one from the Materials Project"}, "ground_state": {"method": "r²SCAN+U+rVV10", "program": "dft", "energy_above_hull_meV_per_atom": 15, "magnetic_order": "antiferromagnetic"}, "notes_on_the_results": {"notes": ["Electrons: 3.18 mₑ along [1−10], 410 along [110] and over 25000 normal to the ab plane, with a harmonic mean of 9.47. Within the layers the mass runs from 3.18 mₑ along [1−10] to 410 along [110], with a harmonic mean of 6.31, or 5.98 with the heavier counted as 50. Their density-of-states mass, with all bands and valleys, is 10.8 mₑ. At the edge's own wavevector, the next band of its spin lies 0.10 eV higher. Among the states within 0.1 eV of the edge, that vertical distance falls to about 0.03 eV.", "Holes: 7.04 mₑ along [110], 13.8 along [1−10] and over 100000 normal to the ab plane, with a harmonic mean of 14.0. Within the layers the mass runs from 7.04 mₑ along [110] to 13.8 along [1−10], with a harmonic mean of 9.32. Their density-of-states mass, with all bands and valleys, is 7.64 mₑ. At the edge's own wavevector, the next band of its spin lies 1.60 eV lower. Among the states within 0.1 eV of the edge, that vertical distance falls to about 1.48 eV.", "The gap of these bands, 1.81 eV, is well under HSE06's, 3.57, but HSE06 can overstate the gaps of such compounds, so either may be the nearer.", "The magnetic cell is twice as large as the crystal's primitive cell. That folds the bands, so the next band can be the same one, brought from another wavevector.", "The remaining notes are on the crystal's structure and ground state.", "The crystal's relaxation moved far from the starting structure."], "on_the_method": {"known_error": "We have no test on magnets or on bands as narrow as its electrons' and holes', whose masses depend strongly on the functional and the U, and whose real carriers often hop as small polarons."}}, "run_times": {"this_property": ["r²SCAN+U+rVV10 single point with band energies, 10 runs (60 atoms, 64 k-points, spin-polarised): from 3.6 min (bands at 147 k-points) to 24 min (bands at 160 k-points) on 16 vCPUs, summing to 97 min.", "BoltzTraP2, band interpolation and Boltzmann transport (60 atoms, 34 bands, 568 irreducible k-points): 12 s on 4 vCPUs (AMD EPYC).", "Together these used 26 vCPU-hours."]}}